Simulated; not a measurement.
{"formula": "ScMgAgSn", "space_group": "Pmmm", "property": "electric field gradients and quadrupole couplings", "method": {"name": "r²SCAN", "program": "dft", "known_error": "In our tests on 74 crystals, 83 quadrupole couplings of various elements lay typically 10% from the measured ones, and within 25% four times in five, though small ones can be far off."}, "notes": ["The gradients are for atoms at rest. Vzz is the tensor's principal value of largest size. A coupling is the size of eQVzz/h, for the isotope's tabulated quadrupole moment Q (Stone, IAEA, INDC(NDS)-0833, 2021).", "Spin–orbit coupling is left out, which can move the gradients at and beside Sn. In our tests it moved some heavy elements' by next to nothing, and Bi's in Bi₂Se₃ by over half."], "caution": "Some of these results are doubtful; see the notes after them.", "structure": {"cell": {"a": 4.079, "b": 4.348, "c": 4.652}, "sites": [["Sc", "1a", 0, 0, 0], ["Mg", "1g", 0, 0.5, 0.5], ["Ag", "1d", 0.5, 0, 0.5], ["Sn", "1f", 0.5, 0.5, 0]], "relaxed_in": "r²SCAN", "starting_structure": "a calculated one from the Alexandria database"}, "values": {"sites": {"Sc": {"Vzz_1e21_V_per_m2": 1.0, "asymmetry": 0.77, "Vzz_axis": "along c", "isotope": "45Sc", "quadrupole_coupling_size_MHz": 5.33, "highest_NQR_line_MHz": 1.07}, "Mg": {"Vzz_1e21_V_per_m2": -0.89, "asymmetry": 0.93, "isotope": "25Mg", "quadrupole_coupling_size_MHz": 4.3, "highest_NQR_line_MHz": 1.15}, "Ag": {"Vzz_1e21_V_per_m2": 3.45, "asymmetry": 0.25}, "Sn": {"Vzz_1e21_V_per_m2": 20.0, "asymmetry": 0.33}}}, "ground_state": {"method": "r²SCAN", "program": "dft", "energy_above_hull_meV_per_atom": 57, "magnetic_order": "none"}, "notes_on_the_results": {"notes": ["At Mg, Ag and Sn, a coarser mesh of k-points may change the gradient by up to a quarter, or by 0.04 × 10²¹ V/m² where it is small.", "Where the asymmetry is near 1, Vzz's sign and axis say little."]}, "run_times": {"this_property": ["r²SCAN single point with electric field gradients, 2 runs (4 atoms): 12 s (4,732 k-points) and 21 s (11,628 k-points) on 16 vCPUs (AMD EPYC)."]}}